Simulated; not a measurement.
{"title": "Hydrogen abstraction by a radical, on hydroxylated α-Al₂O₃(0001), with 15.3 bridging OH per nm²: first AlMe₂(OiPr) monomer binds at O–H and loses Me as CH₄; and in this step the radical O takes a hydrogen from the grafted group's OiPr", "sort": "hydrogen abstraction by a radical", "process": "Steps of this sort occur in a plasma's half-cycle of atomic layer deposition. These molecules and this surface are one of many combinations that were calculated for comparison, and need not be a working process.", "equation": "O–AlMe(OiPr)* + O → O–AlMe(OCMe₂)* + OH", "notation": "A star marks what is bound to the surface. The atoms before a grafted atom count the surface's hydrogens that its ligands have taken, and it may be bonded to more. Me is methyl and OiPr is isopropoxo.", "surface": "hydroxylated α-Al₂O₃(0001), with 15.3 bridging OH per nm², carrying the product of O–H* + AlMe₂(OiPr) → O–AlMe(OiPr)* + CH₄. Its Al atom is bonded to one O and one OH of the face's own", "molecules": ["AlMe₂(OiPr), isopropoxodimethylaluminium (DMAI)", "O, oxygen atom"], "series": [{"series": "on several surfaces: first AlMe₂(OiPr) monomer binds at X–H and loses Me as CH₄; and in this step the radical O takes a hydrogen from the grafted group's OiPr", "what_changes": "the surface", "here": "hydroxylated α-Al₂O₃(0001), with 15.3 bridging OH per nm²"}, {"series": "on hydroxylated α-Al₂O₃(0001), with 15.3 bridging OH per nm²: first AlMe₂(OiPr) monomer binds at O–H and loses Me as CH₄; and in this step the radical O takes a hydrogen from the grafted group's L", "what_changes": "which ligand L reacts", "here": "OiPr"}], "method": {"slab": "The slab was cut from the bulk crystal, with 4 Al–O₃–Al layers, of which the lowest is held. Each outer Al was replaced by three H. Its back is bare and relaxed. The cell has r²SCAN+rVV10's own lattice constants. For this record DFT relaxed all but the 35 held atoms of the slab's 169 (Al₅₀C₄H₃₀O₈₅), in a periodic cell of 12.58 by 12.58 Å at 120° (1.37 nm²) that is 25 Å high. Any DFT that went into making the slab beforehand, as for its lattice constants, was done in our DFT code, another plane-wave PAW code.", "dft": "Plane-wave PAW DFT in VASP 6.6.1, with a cutoff of 500 eV, the Γ point alone, Gaussian smearing of 0.01 eV and a dipole correction. Each gas is one molecule in a box, at the same cutoff. The PAW datasets are VASP's Al, C_GW_new, H_GW and O_GW_new, whose projectors are applied in real space on slabs. Structures were converged on r²SCAN+rVV10's own forces, to 0.03 eV/Å unless a doubt says otherwise, by our optimiser, in which a learned potential only chooses the next point. Each energy is then a single point from a fresh start, with its total moment held at a whole number. Where a closed shell on a slab had orbitals that polarise easily, or a narrow gap, a start with opposed moments was tried too, and a triplet if that won, if the gap was narrow or, in r²SCAN+rVV10, if one atom had filled and empty levels close together. A molecule with a small gap was tried at other total moments. Other methods began from r²SCAN+rVV10's moments, and on a slab kept an open shell's total. The lowest state is given, and that search can miss a lower one. The values in HSE06-D3(BJ), rev-vdW-DF2 and RPBE are such single points on r²SCAN+rVV10's structures, and not those methods' own minima or saddles. RPBE has no dispersion term, so can put a state that dispersion binds, as it does a large adsorbed molecule, far too high. Short launches in RPBE start each run, seed its spins, and print the charges of r²SCAN+rVV10's orbitals, which they then hold still. Their energies and forces, of which VASP can warn, aren't used.", "search": "The radical was set down by rule at the most open site, and the path was sought in DFT from there, with no wider search. Another path, or another reaction altogether, may exist.", "zero_point_terms": "They are harmonic, from the vibrations of 12 atoms at and around the reacting bonds, with all the others held. Each is for r²SCAN+rVV10's own states, and needn't suit a method whose value is between others. DFT's are from central differences of 0.03 Å, which soften the turning of an X–H, so that a free H₂'s or HF's reads up to about 200i cm⁻¹. "}, "known_errors": ["This sort of step hasn't been checked against measurements. Where 17 of our saddles' energies from the gas were set against experiments, mostly for small molecules on silicon and metals, r²SCAN+rVV10 was off by 0.38 eV on average (70% of their mean size), and too low in 16. On the same structures the error was 0.30 eV (55%) in rev-vdW-DF2, 0.28 eV (51%) in RPBE. These checks, and any counts of repeated searches, are from calculations in our DFT code, another code. On our DFT code's structures for 81 cases, VASP's barriers and energies differed from that code's by a mean 0.016 eV in r²SCAN+rVV10 (1.4% of their mean size), by 0.009 eV or less in HSE06-D3(BJ) and RPBE (under 1%), and by 0.031 eV in rev-vdW-DF2 (3%). In the 38 quickest of 64 cases that were repeated whole, r²SCAN+rVV10's values differed by a median 0.013 eV (1%). But three of those searches ended with another path or site, and had values up to fourfold, or 1.5 eV, apart.", "In our DFT code, a finer k-mesh moved barriers and reaction energies by under 0.01 eV on average (under 1%), and by 0.17 eV at most.", "Energies are electronic ones, extrapolated to no smearing, with no zero-point, thermal or entropy terms and no spin–orbit coupling. They hold for this slab and coverage, and the slab's size wasn't varied for this case."], "doubts": ["Some of these results are doubtful; see the notes after them."], "reacting_bonds": {"site_and_mechanism": "from a CH bonded to two C and one O", "bonds_to_form": ["O170–H166"], "bonds_to_break": ["C160–H166"]}, "outcome": "No saddle was found, and the barrier is unknown. The path fell to the product, but from an electronic state 0.25 eV above the lowest at its start.", "values": [{"quantity": "barrier", "definition": "No saddle was found, in r²SCAN+rVV10. The other methods didn't test that.", "eV": null}, {"quantity": "reaction energy", "definition": "The energy of the products apart less that of the reactants apart. It's negative where the step releases energy. The surface after was relaxed from this path's end, and may not be in its lowest form.", "eV": {"r²SCAN+rVV10": -0.65, "HSE06-D3(BJ)": -0.48, "rev-vdW-DF2": -0.63, "RPBE": -0.66}, "agreement": "The slab's 3 methods with dispersion agree on the sign, and span 0.17 eV, or 26% of r²SCAN+rVV10's value. RPBE, without dispersion, has the same sign as r²SCAN+rVV10.", "zero_point_term_to_add_eV": {"r²SCAN+rVV10": -0.14}}, {"quantity": "reaction energy before anything leaves, with further reactions", "definition": "The energy of the path's end less that of the reactants apart. It isn't that of the equation as written, since other bonds have changed too (in the path's end, C160–O170 formed).", "eV": null, "withheld_because": ["Relaxed again in a lower electronic state, the path's end reacted further, so it isn't the equation's product."]}, {"quantity": "desorption energy of what leaves, with further reactions", "definition": "The energy of the products apart less that of the path's end. It includes the surface's relaxation afterwards, and no barrier to it was searched for. It isn't that of the equation as written, since other bonds have changed too (in the path's end, C160–O170 formed).", "eV": null, "withheld_because": ["Relaxed again in a lower electronic state, the path's end reacted further, so it isn't the equation's product."]}], "notes": ["A separate search over sites and conformers found no product of this equation alone that lies more than 0.05 eV below this path's.", "HSE06-D3(BJ)'s exact exchange is on VASP's coarser grid (PRECFOCK = Fast). "], "states": {"about": "All of these are r²SCAN+rVV10's, unless a key names another method. An atom's number is its place in the cell, and a bonded neighbour is any atom within about 1.3 times the sum of the covalent radii, which at a saddle can be a mere contact. Stiff vibrations are the harmonic ones above 1300 cm⁻¹, of the atoms around the reacting bonds alone. An atom's moment is that within its Voronoi cell. A slab's gap and edges are those of the whole thin slab at its k-points, surface states and underside included, so they aren't the material's own. Where a molecule has no bound empty level, its LUMO is a state of its box. The dipole is the whole cell's, and is positive where its positive end is on top. Bader's charges are from VASP's smooth valence density, in basins that critic2 found, and in tests lay up to 0.23 e from those of our DFT code (about 6% of Si's, and 10% of H's). ", "in_order": [{"state": "the surface before the step", "is": "a minimum", "lengths_Å": {"C160–H166": 1.1}, "bonded_neighbours_Å": {"C160": "H166 1.10, O162 1.41, C159 1.52, C161 1.52", "H166": "C160 1.10"}, "bader_charges_e": {"C160": 0.63, "H166": -0.02}, "gap_eV": {"r²SCAN+rVV10": 4.86, "HSE06-D3(BJ)": 5.5}, "band_edges_from_the_vacuum_eV": {"r²SCAN+rVV10": {"highest_filled": -5.76, "lowest_empty": -0.89}, "HSE06-D3(BJ)": {"highest_filled": -6.43, "lowest_empty": -0.92}}, "dipole_e_Å": 0.48}, {"state": "the arriving gas", "is": "an atom of O", "bonded_neighbours_Å": {"O170": "none"}, "bader_charges_e": {"O170": 0.0}, "moments_muB": {"molecule": 2.0, "O170": 2.0}}, {"state": "the path's start", "is": "no minimum, but the point from which DFT's free relaxation began, as a rule placed it", "lengths_Å": {"O170–H166": 1.0, "C160–H166": 2.02}}, {"state": "the path's end", "is": "a minimum", "lengths_Å": {"O170–H166": 0.97, "C160–H166": 1.97}, "bonded_neighbours_Å": {"C160": "O162 1.39, O170 1.45, C159 1.52, C161 1.52", "H166": "O170 0.97", "O170": "H166 0.97, C160 1.45"}, "bader_charges_e": {"C160": 1.08, "H166": 0.62, "O170": -1.19}, "gap_eV": {"r²SCAN+rVV10": 4.88, "HSE06-D3(BJ)": 5.55}, "dipole_e_Å": 0.45, "other_bonds_since_the_reactants": "C160–O170 formed"}, {"state": "the surface after the step", "is": "a minimum", "bonded_neighbours_Å": {"C160": "O162 1.36, C161 1.49, C159 1.49"}, "bader_charges_e": {"C160": 0.57}, "moments_muB": {"cell": 1.0, "C160": 0.69, "O162": 0.11}, "gap_eV": {"r²SCAN+rVV10": 2.25, "HSE06-D3(BJ)": 2.8}, "band_edges_from_the_vacuum_eV": {"r²SCAN+rVV10": {"highest_filled": -3.44, "lowest_empty": -1.19}, "HSE06-D3(BJ)": {"highest_filled": -3.94, "lowest_empty": -1.14}}, "dipole_e_Å": 0.35}, {"state": "the leaving gas", "is": "a molecule of HO", "lengths_Å": {"O170–H166": 0.97}, "stiff_vibrations_per_cm": [3695], "bonded_neighbours_Å": {"H166": "O170 0.97", "O170": "H166 0.97"}, "bader_charges_e": {"H166": 0.61, "O170": -0.61}, "moments_muB": {"molecule": 1.0, "O170": 0.95}, "homo_lumo_gap_eV": {"r²SCAN+rVV10": 2.33, "HSE06-D3(BJ)": 4.09}}]}, "structures": {"about": "Positions in Å of the reacting groups and the atoms that hold them, with the vacuum along +z. The slab is periodic in its plane, so two bonded atoms may be printed a cell apart. The minima and saddles are r²SCAN+rVV10's.", "the path's start": "C159 -1.70 5.33 16.54; C160 -0.29 5.61 16.17; C161 0.49 6.61 16.95; O162 -0.03 5.49 14.85; H166 0.39 4.16 17.40; O170 0.58 3.37 17.98", "the path's end": "C159 -2.32 5.47 15.60; C160 -0.84 5.13 15.73; C161 -0.34 5.38 17.15; O162 -0.10 5.87 14.81; H166 0.11 3.42 15.60; O170 -0.79 3.72 15.42"}, "notes_on_the_results": {"doubts": ["By the path's end, C160–O170 formed too. The equation doesn't show that, and the energies include it.", "A lower electronic state turned up at the path's end, and was relaxed there. The path itself was followed in a higher one.", "The total spin changes between the reactants apart and the path's start. The crossing between the spin states wasn't calculated, and may lie higher or slow the step.", "The products apart have unpaired spins, which the path's end lacks, and the stretch on which those unpair wasn't calculated.", "The single point of the path's start, whose energy is the one used, lies 0.25 eV below the run that made its structure, so the two are probably in different electronic states."]}, "run_times": ["search for the lowest product with the learned potential PET-MAD and D3(BJ), 2 runs (170 to 174 atoms): 780 to 902 s each on 16 vCPUs (AMD EPYC).", "first guesses at the step's saddles with the learned potential PET-MAD and D3(BJ) (174 atoms): 809 s on 16 vCPUs (AMD EPYC).", "relaxations with a learned potential, and not DFT (169 atoms): 63 s on one shared H100.", "checks of the proposed structures with the learned potential PET-MAD and D3(BJ) (174 atoms): 53 s on 8 vCPUs (Intel Xeon).", "r²SCAN+rVV10 relaxation in VASP, with the learned potential PET-MAD choosing the steps, 13 runs (154 to 170 atoms): 434 to 6,775 s each on 32 vCPUs (AMD EPYC, Intel Xeon).", "r²SCAN+rVV10 single point in VASP, after a rough start in RPBE, 15 runs (154 to 170 atoms): 322 to 8,428 s each on 32 vCPUs (AMD EPYC, Intel Xeon).", "r²SCAN+rVV10 relaxation of a molecule in VASP, with the learned potential PET-MAD choosing the steps, 3 runs (1 to 20 atoms): 120 to 2,907 s each on 8 vCPUs (AMD EPYC).", "r²SCAN+rVV10 single point of a molecule in VASP, after a rough start in RPBE, 3 runs (1 to 20 atoms): 180 to 421 s each on 8 vCPUs (AMD EPYC).", "relaxations with the learned potential PET-MAD and D3(BJ) (169 atoms): 241 s on 16 vCPUs (Intel Xeon).", "r²SCAN+rVV10 search for saddles and their ends in VASP, with the learned potential PET-MAD choosing the steps, 2 runs (170 atoms): 52,711 to 53,758 s each on 32 vCPUs (AMD EPYC, Intel Xeon).", "rev-vdW-DF2 single point of a molecule in VASP, after a rough start in RPBE, 2 runs (1 to 2 atoms): 150 to 205 s each on 8 vCPUs (AMD EPYC).", "RPBE single point of a molecule in VASP, after a rough start in RPBE, 2 runs (1 to 2 atoms): 118 to 169 s each on 8 vCPUs (AMD EPYC, Intel Xeon).", "HSE06-D3(BJ) single point of a molecule in VASP, after a rough start in RPBE, 2 runs (1 to 2 atoms): 68 to 144 s each on 8 vCPUs (AMD EPYC).", "rev-vdW-DF2 single point in VASP, after a rough start in RPBE, 3 runs (168 to 170 atoms): 320 to 541 s each on 16 vCPUs (AMD EPYC).", "RPBE single point in VASP, after a rough start in RPBE, 3 runs (168 to 170 atoms): 250 to 513 s each on 16 vCPUs (AMD EPYC, Intel Xeon).", "HSE06-D3(BJ) single point in VASP, after a rough start in RPBE, 3 runs (168 to 170 atoms): 887 to 1,539 s each on 32 vCPUs (AMD EPYC, Intel Xeon).", "r²SCAN+rVV10 force constants by finite differences in VASP, 3 runs (168 to 170 atoms): 5,217 to 8,914 s each on 32 vCPUs (AMD EPYC, Intel Xeon).", "r²SCAN+rVV10 force constants by finite differences in VASP, 2 runs (1 to 2 atoms): 680 to 2,817 s each on 8 vCPUs (AMD EPYC, Intel Xeon)."]}